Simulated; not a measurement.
{"formula": "BaAg2Al2", "space_group": "I4/mmm", "property": "optical response and colour of a metal", "method": {"name": "r²SCAN", "program": "dft", "known_error": "In our tests on 21 metals, its reflectance near 633 nm missed the measured one by 4 percentage points in the median, but by 19 to 28 in copper, TiN and AuAl₂, and in an earlier test by 38 in VN."}, "notes": ["The spectrum is that of independent particles, without local fields or spin–orbit coupling. The free electrons' damping isn't calculated, but taken as 0.1 eV. The transitions between bands are smeared by 0.1 eV, and their lifetimes, which would smooth peaks and dips, are left out.", "A reflectance is a flat surface's at normal incidence, and the colour is that of its mirror reflection in daylight. They and ε are means over polarisations. The film is free-standing and has that mean ε, and the sunlight is AM1.5G. The sphere is far smaller than the wavelength, and a value for a range is a mean over photon energy.", "r²SCAN puts the filled d bands of Ag too high, so any transitions from them begin too low, in a true metal by some tenths of an eV.", "The lowest plasmon is taken as the first energy at which ε₁ rises through zero with an ε₂ under 2, or under 5 if that zero is sharp. The strongest peak of energy loss can lie far higher. Over 8 eV ε₁ often grazes zero, so the plasmon can be many eV wide, and another zero could have counted. Its energy hasn't been tested against measurement."], "structure": {"cell": {"a": 4.479, "c": 11.937}, "sites": [["Ba", "2a", 0, 0, 0], ["Ag", "4e", 0, 0, 0.3693], ["Al", "4d", 0, 0.5, 0.25]], "relaxed_in": "r²SCAN", "starting_structure": "a calculated one from the Open Quantum Materials Database"}, "values": {"unscreened_plasma_energy_of_free_electrons_eV": 5.2, "least_unscreened_plasma_energy_over_polarisations_eV": 3.68, "polarisation_of_plasmon_and_onset": "across c", "lowest_plasmon_eV": 8.56, "interband_onset_eV": null, "reflectance_percent": {"450 nm": 55, "550 nm": 70, "633 nm": 69, "650 nm": 68}, "permittivity_at_633_nm": {"ε1": -13, "ε2": 18}, "interband_ε2": {"0.5 eV": 23, "0.75 eV": 25, "1 eV": 30, "1.25 eV": 27, "1.5 eV": 30, "2 eV": 17, "3 eV": 7.5, "5 eV": 3.8}, "plasmonic_quality_−ε1/ε2_at_633_nm": 0.71, "colour_CIELAB": {"L*": 86, "a*": -1, "b*": 11, "C*": 11}, "sunlight_absorbed_by_an_opaque_piece_percent": 34, "daylight_through_a_10_nm_film_percent": 33, "width_of_hyperbolic_range_eV": 0.0, "absorption_of_a_small_sphere_in_water_um2_per_um3": {"400 to 700 nm": 24, "700 to 1350 nm": 4.4}, "mean_interband_ε2_from_800_to_2500_nm": 27}, "ground_state": {"method": "r²SCAN", "program": "dft", "energy_above_hull_meV_per_atom": 88, "magnetic_order": "none"}, "notes_on_the_results": {"notes": ["The free electrons' plasma energy is 5.20 eV (5.8 across c and 3.7 along c). The plasmon is given for light polarised across c, where the crystal conducts best. With the transitions between bands, the lowest plasmon lies at 8.56 eV, where that polarisation's ε₁ rises through zero and ε₂, with the free electrons' part, is 1.2.", "Up to 8 eV, the mean ε₂ of the transitions between bands has a local peak of 32 at 0.9 eV. For light polarised across c, the ε₂ of the transitions between bands is already over 1 at 0.3 eV, the lowest energy that is looked at, so no onset is given. A clear window, in which it stays under 1 just above the plasmon, is looked for only where the plasmon lies under 5 eV.", "At 633 nm, depending on the polarisation, it reflects 70% across c and 66% along c, a contrast of 4 points.", "The absorption of a small sphere of it in water has no strong, clear peak between 0.5 and 5 eV, but rises to 98 μm² per μm³ by 5 eV. The sphere's plasmon needs ε₁ near −3.5 and a small ε₂.", "From 0.75 eV to 1.50 eV, ε₁ is negative for one polarisation and positive for another, and that is the widest of several such stretches. But to count as hyperbolic it has to be larger in size than ε₂ in both, and no such range is 0.05 eV wide. Within that stretch it comes nearest at 1.28 eV, where ε is −14 + 31i across c and 11 + 26i along c."]}, "run_times": {"this_property": ["r²SCAN single point with independent-particle optics (5 atoms, 512 k-points, 68 bands, k·p interpolation between the k-points): 40 s on 4 vCPUs (AMD EPYC)."]}}